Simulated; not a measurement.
{"material": "amorphous In₄₆Ge₂₂Sn₁₉Zn₁₃ oxide", "nominal_atomic_percent": {"Ge": 8.33, "In": 17.42, "O": 62.12, "Sn": 7.2, "Zn": 4.92}, "how_its_cells_were_made": "The learned potential PET-MAD-S 1.6 cooled 6 melts of about 101 atoms (starting temperature 3300 to 4100 K) at 72 to 89 K/ps, with its pressure corrected to DFT's, to 45% of their starting temperature, and then to 300 K in a few ps. VASP, in r²SCAN+rVV10 without spin, then relaxed each glass's atoms and volume at 0 K. Springs kept the hot anions from pairing. So fast a quench leaves more disorder than a real glass has, and the composition may really crystallise or unmix.", "cell": "Number 1 of 6. One cell's values scatter about the glass's.", "atoms_in_the_cell": {"Ge": 8, "In": 18, "O": 62, "Sn": 7, "Zn": 5}, "structure": {"method": "A learned potential's quench, last relaxed in r²SCAN+rVV10 by our DFT code.", "cubic_cell_side_angstrom": 10.77, "positions_angstrom": {"Ge": [[8.94, 3.86, 10.45], [1.79, 8.1, 1.24], [3.05, 1.19, 4.78], [10.64, 5.4, 8.14], [10.75, 1.25, 3.0], [3.7, 8.61, 4.41], [8.33, 10.26, 7.06], [4.75, 5.51, 8.26]], "In": [[0.89, 6.96, 4.13], [4.81, 10.23, 2.12], [9.12, 6.45, 5.74], [2.62, 10.34, 9.95], [7.23, 1.55, 0.99], [3.36, 5.7, 2.53], [5.94, 2.18, 4.52], [8.58, 3.79, 3.64], [0.62, 9.71, 5.91], [2.56, 7.41, 7.6], [3.9, 10.46, 7.19], [1.57, 2.14, 7.87], [9.58, 6.37, 1.71], [7.63, 6.67, 9.25], [10.21, 0.6, 10.69], [8.68, 2.77, 6.88], [10.32, 8.48, 9.22], [0.66, 3.68, 5.11]], "O": [[8.06, 1.87, 4.75], [0.93, 9.19, 0.02], [5.44, 3.73, 5.91], [2.85, 3.06, 10.64], [1.22, 4.22, 8.8], [3.4, 8.87, 0.76], [6.41, 0.73, 3.02], [3.71, 0.81, 0.82], [7.52, 6.31, 2.09], [7.77, 9.8, 5.47], [0.85, 6.79, 8.78], [9.88, 5.64, 3.71], [3.31, 10.29, 3.79], [8.31, 4.44, 5.71], [3.49, 5.59, 6.98], [8.79, 9.95, 10.09], [2.22, 8.11, 5.45], [2.0, 5.14, 4.36], [2.07, 9.33, 8.02], [2.67, 7.68, 2.99], [6.46, 8.02, 10.34], [2.16, 6.43, 0.67], [0.3, 7.75, 2.2], [2.08, 0.39, 6.11], [2.02, 4.14, 1.94], [5.08, 3.97, 8.87], [1.69, 1.59, 3.63], [9.98, 9.78, 7.49], [10.41, 2.91, 3.49], [2.54, 2.88, 5.89], [10.7, 2.41, 6.61], [7.9, 1.06, 7.6], [7.18, 6.98, 5.17], [9.23, 6.76, 7.91], [9.17, 7.36, 10.66], [3.84, 6.68, 9.2], [6.25, 1.24, 9.71], [9.14, 0.83, 2.07], [4.62, 0.95, 5.66], [10.33, 8.05, 5.26], [4.55, 9.72, 9.05], [8.19, 8.96, 2.77], [7.2, 9.15, 7.91], [0.97, 0.83, 9.38], [3.95, 2.4, 3.54], [5.58, 2.94, 0.88], [10.32, 0.0, 4.21], [6.51, 4.02, 3.4], [3.46, 1.39, 8.53], [7.45, 4.88, 10.33], [9.34, 4.2, 8.64], [8.84, 2.13, 10.26], [8.25, 3.56, 1.49], [6.2, 6.33, 7.7], [0.82, 1.3, 1.4], [5.16, 8.53, 3.34], [10.37, 4.76, 0.37], [4.57, 5.84, 4.24], [4.54, 8.73, 6.06], [6.51, 10.26, 0.84], [0.18, 5.35, 6.41], [4.84, 5.8, 1.1]], "Sn": [[3.67, 4.44, 5.36], [2.67, 2.23, 1.85], [8.23, 10.71, 3.75], [1.61, 4.65, 10.73], [6.47, 4.71, 1.44], [4.62, 2.35, 9.91], [6.45, 9.99, 9.61]], "Zn": [[6.4, 5.22, 5.09], [8.08, 8.81, 0.88], [6.27, 8.04, 6.49], [4.63, 7.46, 0.02], [6.88, 7.66, 3.36]]}}, "density": {"method": "The volume that VASP's r²SCAN+rVV10 gave after the learned potential's quench.", "known_error": "It was 4% from the measured density (root mean square) in 45 oxide glasses and dense films.", "g_per_cm3": 6.38}, "thermal_conductivity": {"method": "Calculated by the harmonic theory of Allen and Feldman, in r²SCAN+rVV10 without spin, by our plane-wave PAW DFT code. That relaxed the cell's atoms again at its volume, to 0.003 eV/Å, and found its force constants by perturbation theory, at 500 eV and Γ. They were interpolated to 4×4×4 wavevectors, with the long-ranged forces of the Born charges. A mode's diffusivity sums its couplings to the others by the heat flux, and we gave that sum's delta function a Gaussian's standard deviation of 1 meV, which is four spacings of the lower half of the modes. The modes have Bose–Einstein statistics, and the structure is frozen at every temperature. Anharmonicity, the long free paths of sound waves, any electrons' heat and a film's interfaces are left out.", "known_error": "It usually reads low, and it failed its check on films. For about 55 bulk oxide glasses at room temperature, it gave a median 0.8 of the measured value, and 0.65 to 1.1 for eight in ten. About a quarter of those were measured as diffusivities, which we multiplied by our own heat capacities. For 19 oxide and nitride films the median was 0.8 too, but that range was 0.5 to 1.6, and it predicted the changes between one laboratory's films no better than assuming none. In–Zn and In–Ga–Zn oxides read 0.45 to 0.75, and no oxide of Hf or Zr could be checked. Other temperatures are nearly unchecked, and the cold values can be much lower still, as Si₃N₄'s was at 100 K.", "at_300_k_w_per_m_k": 0.765, "along_x_y_and_z_at_300_k_w_per_m_k": [0.781, 0.729, 0.784], "by_temperature_w_per_m_k": {"100 K": 0.426, "150 K": 0.561, "200 K": 0.654, "250 K": 0.719, "300 K": 0.765, "400 K": 0.82, "500 K": 0.85, "600 K": 0.868}}, "dielectric_response": {"method": "Perturbation theory in r²SCAN+rVV10 by our DFT code, on a shifted 2×2×2 mesh, with the ions' part from the harmonic modes at Γ. One soft mode can dominate that part in a cell.", "known_error": "These weren't themselves checked against measurements. In 356 oxide cells both constants were a median 2% above those of a method in VASP, whose static constant erred by about 25% against measured oxides. That one was 1.6 to 1.8 times too high for five of nine films with much La or Zr, and only 0.4 to 0.6 of the four highest measured constants, those of Nb₂O₅, SrTa₂O₆, LaLuO₃ and a bismuth borate.", "electronic_dielectric_constant": 4.18, "static_dielectric_constant": 13.9, "mean_born_charges_e": {"Ge": 3.64, "In": 3.32, "O": -2.07, "Sn": 4.03, "Zn": 2.22}}, "run_times": ["r²SCAN+rVV10 relaxation, perturbation theory with a field and Allen–Feldman sums in our DFT code (100 atoms): 1,048 s on 16 vCPUs (Intel Xeon)."]}